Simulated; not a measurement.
{"formula": "Ag2NiO2", "space_group": "C2/m", "property": "relaxed structure and formation energy", "method": {"name": "r²SCAN", "program": "dft", "known_error": "On oxides and halides in our tests, it missed measured formation enthalpies by 0.07 eV per atom and volumes by 1% on average. Its competing phases and elements may have used one too. Put on one zero, their energies agreed within 0.13 meV per atom in nine of ten, but about one magnetic run in fifty ended in another state."}, "notes": ["A learned potential took the relaxation's first steps, and DFT finished it. No distortion of lower symmetry was looked for, except any that an order of spins or orbitals brings, so the crystal may be unstable against one.", "The hull is built from a list of measured and predicted phases of these elements, in the same method. Most of those were relaxed by a learned potential and then loosely by DFT, which in a few left the potential's cell as it was.", "In our tests the cohesive energies of 22 transition metals missed by 0.4 eV per atom on average, and a compound carries its elements' errors in proportion.", "The states at the Fermi level are averaged over about 0.1 eV.", "The formation energy is relative to fcc Ag, ferromagnetic fcc Ni and O₂ molecules.", "A real form can lie above another if it is made at high pressure or temperature. DFT can also misrank two forms, as r²SCAN puts rutile above anatase, and hcp Co above bcc.", "Without a U, r²SCAN can turn an insulating oxide or halide with moments into a metal.", "r²SCAN can give a metal moments that are too large, or that the real one lacks, and can choose the wrong order."], "caution": "Some of these results are doubtful; see the notes after them.", "values": {"formation_energy_eV_per_atom": -0.61, "energy_above_hull_meV_per_atom": 34, "cohesive_energy_eV_per_atom": 3.82, "band_gap_eV": 0.0, "states_at_fermi_level_per_eV_per_atom": 0.32, "unenhanced_sommerfeld_coefficient_mJ_per_K2_per_mol_of_atoms": 0.76, "density_g_per_cm3": 8.53, "volume_Å3_per_atom": 11.94, "magnetic_order": "antiferromagnetic", "kind_of_order_is_decided_in_this_method": false, "net_moment_μB_per_formula_unit": 0.0, "dimensions_of_bonding": 3, "is_polar": false, "nearest_neighbours_Å": {"Ni–O": 1.89, "Ag–O": 2.44}, "neighbours": {"Ag": "3 O (2 at 2.44 and 1 at 3.00 Å, the nearest two 73° apart) and 9 Ag at 2.82 to 2.92 Å [1 more O at 3.34 Å]", "Ni": "6 O (2 at 1.89 and 4 at 1.99 Å) [NiO₆ octahedron, angles 84 to 96°]", "O": "3 Ni (1 at 1.89 and 2 at 1.99 Å) and 3 Ag (2 at 2.44 and 1 at 3.00 Å)"}, "shortest_distances_of_other_pairs_Å": {"Ni–Ni": 2.89, "Ag–Ni": 3.16}, "lowest_mixture_of_other_formulas": [{"formula": "AgNiO2", "space_group": "P6_3/mmc", "share_of_atoms": 0.8, "formation_energy_eV_per_atom": -0.805, "structure_is_from": "the Materials Project"}, {"formula": "Ag", "share_of_atoms": 0.2}], "energy_above_that_mixture_meV_per_atom": 34}, "measured": ["Measured at an unlisted temperature: a = 5.049 Å, b = 2.915 Å, c = 8.205 Å and β = 101.84° (Wedig et al., Solid State Sciences, 2006; COD 1509682). The relaxed volume is 1.0% larger. In the measured cell, the relaxed fractional coordinates put every atom within 0.29 Å of its measured place. One Ag atom's nearest neighbours in the measured crystal include O at 2.48 Å, and in the relaxed one those two lie 3.00 Å apart.", "The calculation began from the structure of COD 1528977 (Wedig et al., Solid State Sciences 8, 753, 2006).", "The measured magnetic order is antiferromagnetic, down to 2 K, by magnetic susceptibility, on a powder (Yoshida et al., arXiv:cond-mat/0512524, 2005).", "The measured Néel temperature is 56 K, by magnetic susceptibility, on a powder (Yoshida et al., arXiv:cond-mat/0512524, 2005).", "The measured Weiss temperature is −33 K, from a fit below 260 K, from the magnetic susceptibility, on a powder (Yoshida et al., arXiv:cond-mat/0512524, 2005).", "The measured Debye temperature is 239 K, from the heat capacity's T³ term, on a powder (Yoshida et al., arXiv:cond-mat/0512524, 2005).", "The measured Sommerfeld coefficient is 18.8 mJ/K² per mole of formula units, below 11 K, by heat-relaxation calorimetry, on a powder (Yoshida et al., arXiv:cond-mat/0512524, 2005).", "A real order can be non-collinear, or repeat over a longer distance than any of the few arrangements that are calculated.", "Measured: Sommerfeld coefficient 3.76 mJ/(K² mol of atoms) (below 11 K, by heat-relaxation calorimetry, on a powder).", "Measured: volume 11.82 Å³/atom (diffraction)."], "structure": {"cell": {"a": 4.991, "b": 2.917, "c": 8.214, "beta": 93.36}, "sites": [["Ag", "4i", 0.1886, 0, 0.6397], ["Ni", "2a", 0, 0, 0], ["O", "4i", 0.3316, 0, 0.1232]], "relaxed_in": "r²SCAN", "before_relaxation": {"source": "a measured one from the Crystallography Open Database", "space_group": "R-3m", "cell": {"a": 2.915, "c": 24.092}, "sites": [["Ag", "6c", 0, 0, 0.2137], ["Ni", "3a", 0, 0, 0], ["O", "6c", 0, 0, 0.3762]]}}, "notes_on_the_results": {"notes": ["The crystal's relaxation began in space group R-3m with 5 atoms in the primitive cell, and didn't keep that symmetry.", "Another structure of this formula, in space group C2/m too, with much the same sites but 5% larger in volume, lies 25 meV per atom below the crystal. That structure has a formation energy of −0.636 eV per atom and 12.5 Å³ per atom, and is listed with 5 atoms in its primitive cell. On its own mesh of k-points, that structure's gap is zero in r²SCAN (a full calculation may find another magnetic order, and a gap that differs by about 1 eV).", "The magnetic order is undecided, since the lowest states are too close to rank with confidence.", "The pattern of the opposed spins is in doubt, since the order that was lowest in rougher runs seems to lack a change of structure by which the ground state gained."]}, "run_times": {"relaxation_and_ground_state": ["r²SCAN single point, 11 runs: from 3 s (5 atoms, 169 k-points, spin-polarised) to 14 s (5 atoms, 1,568 k-points, spin-polarised) on 4 vCPUs (AMD EPYC), summing to 88 s.", "r²SCAN single point, 12 runs (spin-polarised): from 8 s (10 atoms, 392 k-points, light settings) to 35 s (20 atoms, 400 k-points, light settings) on 16 vCPUs (AMD EPYC), summing to 3.0 min.", "r²SCAN relaxation, 6 runs (spin-polarised): from 6 s (5 atoms, 722 k-points, 7 steps) to 37 s (10 atoms, 784 k-points, 5 steps) on 16 vCPUs (AMD EPYC), summing to 1.8 min.", "r²SCAN single point with band energies (10 atoms, 784 k-points, bands at 528 k-points, spin-polarised): 24 s on 16 vCPUs (AMD EPYC).", "Together these used 89 vCPU-minutes."]}}